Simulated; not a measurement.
{"formula": "TlRhUSe3", "space_group": "Cmcm", "property": "electric field gradients and quadrupole couplings", "method": {"name": "r²SCAN+rVV10", "program": "dft", "known_error": "In our tests on 74 crystals, none a known magnet or with a U, 83 quadrupole couplings lay typically 10% from the measured ones, but small ones can be far off, and in four salts with nearly degenerate d orbitals Fe's Mössbauer splittings were mostly 1.6 to 3 times too large."}, "notes": ["The gradients are for atoms at rest. Vzz is the tensor's principal value of largest size. A site's number counts its element's sites in the structure's order.", "Spin–orbit coupling is left out, which can move the gradients at and beside Tl and U. In our tests it moved some heavy elements' by next to nothing, and Bi's in Bi₂Se₃ by over half.", "We haven't compared a gradient at Tl with measurement, so the known error doesn't cover it.", "The gradients are those of the magnetic state, whose order, uneven filling of the orbitals or slight distortion can give a site a gradient or an asymmetry that the structure's symmetry forbids. Where it makes a site's atoms differ, the largest is given.", "The remaining notes are on the crystal's structure and ground state.", "A partly filled 5f shell has several states in r²SCAN, and a calculation can end in one that is up to 0.1 eV per atom above the lowest, with another gap and another ranking of the magnetic orders.", "The ground state's moments on uranium are the spins alone, without the orbital moments that spin–orbit coupling brings. The real moments on uranium, and their order, may be quite different, or they may vanish.", "r²SCAN puts the filled 5f levels of uranium too high and the empty ones too low, which can close a gap.", "r²SCAN+rVV10 can give a metal moments that are too large, or that the real one lacks, and can choose the wrong order."], "caution": "Some of these results are doubtful; see the notes after them.", "structure": {"cell": {"a": 3.766, "b": 15.028, "c": 10.416}, "sites": [["Tl", "4c", 0, 0.2432, 0.25], ["Rh", "4c", 0, 0.5335, 0.25], ["U", "4a", 0, 0, 0], ["Se", "4c", 0, 0.93, 0.25], ["Se", "8f", 0, 0.3651, 0.5542]], "relaxed_in": "r²SCAN+rVV10", "starting_structure": "a calculated one from the Open Quantum Materials Database"}, "values": {"sites": {"Tl": {"Vzz_1e21_V_per_m2": -2.29, "asymmetry": 0.08}, "Rh": {"Vzz_1e21_V_per_m2": -10.6, "asymmetry": 0.67, "Vzz_axis": "along c"}, "U": {"Vzz_1e21_V_per_m2": null}, "Se1": {"Vzz_1e21_V_per_m2": -19.3, "asymmetry": 0.83}, "Se2": {"Vzz_1e21_V_per_m2": 12.6, "asymmetry": 0.03}}}, "ground_state": {"method": "r²SCAN+rVV10", "program": "dft", "energy_above_hull_meV_per_atom": 51, "magnetic_order": "antiferromagnetic", "kind_of_order_is_decided_in_this_method": false}, "notes_on_the_results": {"notes": ["In 10²¹ V/m², Vzz comes out as −13.0 (asymmetry 0.84) at U. That isn't given as a value, since the f shell may be partly filled, and this calculation can't be relied on for which of its orbitals are filled.", "By Löwdin's projections, Rh's d orbitals hold 8.26 electrons, and dxy + dx²−y² − (dxz + dyz)/2 − dz² is −0.12, with z along the axis of Vzz. These counts move charge from anions to cations, so they compare only between sites with like neighbours, and to about 0.03 electron. A positive imbalance makes Vzz more positive, but uneven p orbitals, which aren't counted, often outweigh it.", "At Tl, Se1 and Se2, a coarser mesh of k-points may change the gradient by up to a quarter, or by 0.04 × 10²¹ V/m² where it is small.", "Where the asymmetry is near 1, Vzz's sign and axis say little.", "The remaining notes are on the crystal's structure and ground state.", "The magnetic order is undecided, since the lowest states are too close to rank with confidence."]}, "run_times": {"this_property": ["r²SCAN+rVV10 single point with electric field gradients, 2 runs (24 atoms, spin-polarised): 3.9 min (168 k-points) and 8.9 min (360 k-points) on 16 vCPUs (Intel Xeon).", "r²SCAN+rVV10 single point (24 atoms, 160 k-points, spin-polarised): 2.0 min on 16 vCPUs (AMD EPYC).", "Together these used 3.9 vCPU-hours."]}}